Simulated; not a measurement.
{"formula": "RbAgLaCl5", "space_group": "C2/c", "property": "refractive index and optical absorption", "method": {"name": "r²SCAN+rVV10 by independent particles, moved to HSE06's gap, without excitons, local fields, phonons or spin–orbit coupling", "program": "dft", "known_error": "In our tests on 54 crystals with direct gaps over 1.2 eV, it missed the refractive index measured below the gap by 3% on average, while Abbe numbers were about a quarter too high, and absorption near the edge was often only half the measured."}, "notes": ["r²SCAN+rVV10 misplaces the f levels of La, so the transitions from or to them are unreliable.", "The onsets rest on HSE06's gap, which is too narrow in such halides, and leave out excitons, which lower a real edge and so take back part of that error. In our tests on five, that gap lay from 1.5 eV under the measured edge of absorption to 0.3 above it.", "The remaining notes are on the crystal's structure and ground state.", "r²SCAN+rVV10 puts Cu's and Ag's filled d levels too high, so such a compound's gap is typically 1 to 2 eV too narrow, and can close."], "values": {"refractive_index_at_long_wavelengths": 1.71, "electronic_permittivity": 2.92, "refractive_index_at_589_nm": 1.74, "refractive_index_at_589_nm_by_polarisation": {"at 31° from c": 1.71, "at 49° from a": 1.75, "along b": 1.76}, "birefringence_at_long_wavelengths": 0.037, "birefringence_at_589_nm": 0.042, "abbe_number": 35, "onset_of_direct_absorption_at_1_per_μm_eV": 5.05, "onset_above_band_gap_eV": 0.08, "onset_of_direct_absorption_at_10_per_μm_eV": 5.29, "direct_absorption_at_589_nm_per_μm": 0, "efficiency_of_an_ideal_solar_cell_0.5_μm_thick_by_direct_absorption_percent": 0.0}, "structure": {"cell": {"a": 8.652, "b": 12.386, "c": 9.973, "beta": 107.21}, "sites": [["Rb", "4e", 0, 0.3655, 0.25], ["Ag", "4e", 0, 0.6706, 0.25], ["La", "4a", 0, 0, 0], ["Cl", "4e", 0, 0.1018, 0.25], ["Cl", "8f", 0.1267, 0.1953, 0.6151], ["Cl", "8f", 0.1814, 0.4321, 0.9633]], "relaxed_in": "r²SCAN+rVV10", "starting_structure": "a calculated one from the Alexandria database"}, "ground_state": {"method": "r²SCAN+rVV10", "program": "dft", "energy_above_hull_meV_per_atom": 104, "magnetic_order": "none"}, "notes_on_the_results": {"notes": ["Every transition is moved up by 0.99 eV, which makes the least direct gap 4.97 eV, as in HSE06. That is also its band gap.", "The transition across r²SCAN+rVV10's least direct gap, at Γ, is weak: its Kane energy 2|p|²/m is 0.41 eV, as a mean over polarisations. The first transition at that point whose mean Kane energy is 1 eV or more lies 1.81 eV higher.", "Some polarisation reaches 1 per μm at 4.99 eV, and at 5.13 eV all of them do, a spread of 0.15 eV. The first polarisation lies at 5° from a and the last along b, 90° apart.", "Up to 12 eV, the mean ε₂, smoothed by 0.1 eV, has 5 peaks, of which the lowest in energy and the most prominent are 1.6 at 6.0 eV, 1.6 at 6.7 eV, 3.2 at 8.2 eV and 3.4 at 9.5 eV."]}, "run_times": {"this_property": ["HSE06 single point with band energies (16 atoms, 12 k-points, bands at 6 k-points): 32 s on 16 vCPUs (Intel Xeon).", "r²SCAN+rVV10 single point with independent-particle optics (16 atoms, 45 k-points, 187 bands, k·p interpolation between the k-points): 33 s on 16 vCPUs (Intel Xeon).", "r²SCAN+rVV10 single point with independent-particle optics (16 atoms, 45 k-points, 1 k-point for the optics, 67 empty bands): 14 s on 16 vCPUs (AMD EPYC).", "Together these used 21 vCPU-minutes."]}}